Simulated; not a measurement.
{"formula": "CsNaHfS3", "space_group": "Cmcm", "property": "electric field gradients and quadrupole couplings", "method": {"name": "r²SCAN+rVV10", "program": "dft", "known_error": "In our tests on 74 crystals, 83 quadrupole couplings of various elements lay typically 10% from the measured ones, and within 25% four times in five, though small ones can be far off."}, "notes": ["The gradients are for atoms at rest. Vzz is the tensor's principal value of largest size. A coupling is the size of eQVzz/h, for the isotope's tabulated quadrupole moment Q (Stone, IAEA, INDC(NDS)-0833, 2021). A site's number counts its element's sites in the structure's order.", "Spin–orbit coupling is left out, which can move the gradients at and beside Hf. In our tests it moved some heavy elements' by next to nothing, and Bi's in Bi₂Se₃ by over half.", "The remaining notes are on the crystal's structure and ground state.", "The gap in r²SCAN+rVV10 is typically 20 to 30% too narrow, by our tests."], "caution": "Some of these results are doubtful; see the notes after them.", "structure": {"cell": {"a": 7.272, "b": 13.279, "c": 6.972}, "sites": [["Cs", "4c", 0, 0.2364, 0.25], ["Na", "4c", 0, 0.9291, 0.25], ["Hf", "4c", 0, 0.552, 0.25], ["S", "4c", 0, 0.7265, 0.25], ["S", "8e", 0.2689, 0, 0]], "relaxed_in": "r²SCAN+rVV10", "starting_structure": "a calculated one, made by putting other elements into a structure from the Materials Project or the Crystallography Open Database and relaxing it with the learned potential PET-OMat"}, "values": {"sites": {"Cs": {"Vzz_1e21_V_per_m2": 9.8, "asymmetry": 0.21, "isotope": "133Cs", "quadrupole_coupling_size_MHz": 0.813, "highest_NQR_line_MHz": 0.173}, "Na": {"Vzz_1e21_V_per_m2": -0.21, "asymmetry": 0.95, "Vzz_axis": "along a", "isotope": "23Na", "quadrupole_coupling_size_MHz": 0.521, "highest_NQR_line_MHz": 0.297}, "Hf": {"Vzz_1e21_V_per_m2": 10.6, "asymmetry": 0.15, "isotope": "177Hf", "quadrupole_coupling_size_MHz": 862, "highest_NQR_line_MHz": 184}, "S1": {"Vzz_1e21_V_per_m2": 0.57, "asymmetry": 0.29, "isotope": "33S", "quadrupole_coupling_size_MHz": 0.959, "highest_NQR_line_MHz": 0.486}, "S2": {"Vzz_1e21_V_per_m2": 0.89, "asymmetry": 0.2, "isotope": "33S", "quadrupole_coupling_size_MHz": 1.49, "highest_NQR_line_MHz": 0.752}}}, "ground_state": {"method": "r²SCAN+rVV10", "program": "dft", "energy_above_hull_meV_per_atom": 40, "magnetic_order": "none"}, "notes_on_the_results": {"notes": ["Where the asymmetry is near 1, Vzz's sign and axis say little."]}, "run_times": {"this_property": ["r²SCAN+rVV10 single point with electric field gradients (12 atoms, 120 k-points): 24 s on 4 vCPUs (Intel Xeon)."]}}